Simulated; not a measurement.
{"formula": "CsNpF8", "space_group": "P4/nmm", "property": "refractive index and optical absorption", "method": {"name": "r²SCAN by independent particles, moved to HSE06's gap, without excitons, local fields, phonons or spin–orbit coupling", "program": "dft", "known_error": "In our tests on 54 crystals with direct gaps over 1.2 eV, it missed the refractive index measured below the gap by 3% on average, while Abbe numbers were about a quarter too high, and absorption near the edge was often only half the measured."}, "notes": ["The onsets share the error of HSE06's gap. In our three tests on gaps that end in an empty f level, HSE06 without spin–orbit coupling lay 0 to 1.1 eV above the measured optical gap.", "The remaining notes are on the crystal's structure and ground state.", "Where empty 5f levels set the gap, that in r²SCAN can be far narrower than a hybrid functional's, and we haven't tested it against measurement.", "With spin–orbit coupling a gap in r²SCAN is usually too narrow, so it needn't be nearer the real one than the gap without."], "caution": "Some of these results are doubtful; see the notes after them.", "structure": {"origin_choice": 2, "cell": {"a": 7.893, "c": 5.493}, "sites": [["Cs", "2a", 0.75, 0.25, 0], ["Np", "2c", 0.25, 0.25, 0.3991], ["F", "8i", 0.25, 0.0317, 0.6044], ["F", "8j", 0.0964, 0.0964, 0.1866]], "relaxed_in": "r²SCAN", "starting_structure": "a guess, made by putting other elements into another crystal's structure, and relaxing or resizing it with learned potentials"}, "values": {"refractive_index_at_long_wavelengths": 1.82, "electronic_permittivity": 3.33, "refractive_index_at_589_nm": 1.93, "refractive_index_at_589_nm_by_polarisation": {"across c": 1.93, "along c": 1.92}, "birefringence_at_long_wavelengths": 0.016, "birefringence_at_589_nm": 0.004, "abbe_number": 9.6, "onset_of_direct_absorption_at_1_per_μm_eV": 3.45, "onset_above_band_gap_eV": 0.01, "onset_of_direct_absorption_at_10_per_μm_eV": 3.5, "direct_absorption_at_589_nm_per_μm": 0, "efficiency_of_an_ideal_solar_cell_0.5_μm_thick_by_direct_absorption_percent": 1.5}, "ground_state": {"method": "r²SCAN", "program": "dft", "energy_above_hull_meV_per_atom": 0, "magnetic_order": "none"}, "notes_on_the_results": {"notes": ["Every transition is moved up by 1.21 eV, which makes the least direct gap 3.45 eV, as in HSE06. That is also its band gap, to within 0.02 eV.", "The transition across r²SCAN's least direct gap, at A, is weak: its Kane energy 2|p|²/m is 0.13 eV, as a mean over polarisations (0.00 across c and 0.38 along c). Several states lie at each end, and the Kane energy is summed over those at one end. The first transition at that point whose mean Kane energy is 1 eV or more lies 2.51 eV higher. But absorption is strong just above that gap, so the transition across the least direct gap doesn't describe the edge.", "The polarisations' onsets lie close together: their spread, from where one reaches 1 per μm to where all do, is 0.04 eV.", "Up to 10 eV, the mean ε₂, smoothed by 0.1 eV, has peaks of 6.5 at 4.2 eV, 2.6 at 5.0 eV, 3.7 at 6.0 eV and 3.1 at 7.1 eV.", "With an empty 5f shell, the real absorption can begin far under HSE06's gap. UO₃'s begins about 1 eV under it (Wei et al., Chem. Sci. 16, 6744, 2025), and uranyl salts absorb from 2.5 eV (Skrodzki et al., Sci. Rep. 8, 11629, 2018), though our HSE06 gives UO₂F₂ a gap of 5.0 eV. If p, d or f levels of Np form a band edge, spin–orbit coupling mixes them, which can brighten a weak or forbidden transition, though not one that parity forbids. r²SCAN misplaces the f levels of Np, so the transitions from or to them are unreliable.", "Spin–orbit coupling, which is left out, narrows the least direct gap by 0.74 eV, and may move the onsets by as much. The Abbe number would be lower, with the edge so near to blue light. A solar cell's efficiency could be far from this one."]}, "run_times": {"this_property": ["HSE06 single point with band energies (20 atoms, 45 k-points, bands at 6 k-points): 91 s on 16 vCPUs (AMD EPYC).", "r²SCAN single point with independent-particle optics, 2 runs (20 atoms, 48 k-points): 44 s (1 k-point for the optics, 55 empty bands) and 12 min (93 empty bands, k·p interpolation between the k-points) on 4 vCPUs (Intel Xeon).", "Together these used 76 vCPU-minutes."]}}